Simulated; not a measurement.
{"formula": "VO", "space_group": "R-3m", "property": "sound speeds, the Debye temperature, and rough estimates of the thermal conductivity", "method": {"name": "Christoffel's equation for sound, starting from the crystal as relaxed in rev-vdW-DF2", "program": "VASP 6.6.1", "run_in": "rev-vdW-DF2", "by_quantity": ["Debye temperature, longitudinal speed of sound, transverse speed of sound: rev-vdW-DF2, from the elastic constants"], "in_general": "The elastic constants, from strained cells in the ground state's own method, give the speeds and the Debye temperature. Cahill's model gives the conductivity of a glass, and Slack's formula a rough one for the crystal, with no scattering calculated and the anharmonicity guessed from Poisson's ratio. In our test on 51 measured crystals, with r²SCAN's elastic constants, Slack's was typically off by a factor of 2.6, either way. The ground state's own program gives the stresses. Our own scripts fit the elastic constants to them, and apply the published formulas.", "caveats": ["Real VO has many of both its V and its O sites empty. This is the ideal structure, with none empty."]}, "values": {"longitudinal_sound_speed_of_a_polycrystal_in_km/s": 7.56, "shear_sound_speed_of_a_polycrystal_in_km/s": 4.2, "Debye_mean_of_the_sound_speeds_in_km/s": 4.47, "highest_sound_speed_in_any_direction_in_km/s": 9.31, "lowest_sound_speed_in_any_direction_in_km/s": 2.8, "acoustic_impedance_of_a_polycrystal_in_MRayl": 44.9, "Debye_temperature_from_the_elastic_constants_in_K": 631, "least_lattice_thermal_conductivity_at_300_K_by_Cahill's_model_in_W/(m_K)": 1.5, "lattice_thermal_conductivity_at_300_K_by_Slack's_formula_in_W/(m_K)": 43.6}, "structure": {"cell": {"a": 3.173, "c": 6.436}, "sites": [["V", "3a", 0, 0, 0], ["O", "3b", 0, 0, 0.5]], "relaxed_in": "rev-vdW-DF2", "starting_structure": "a calculated one from the Materials Project"}, "notes_on_the_results": {"notes": ["Sound, from the elastic constants by VASP's rev-vdW-DF2: in a polycrystal 7.56 km/s lengthwise and 4.20 in shear, from a bulk modulus of 200 GPa, a shear modulus of 105 GPa and a density of 5.94 g/cm³. Its acoustic impedance is 44.9 MRayl.", "The three waves' speeds in km/s are 8.40, 6.08 and 2.80 along a; 6.57, 4.89 and 4.89 along c. Over all directions they range from 2.80 to 9.31.", "Debye temperature: 631 K, from a mean speed of 4.47 km/s, which is over the single crystal's directions and weights the slowest waves most.", "Cahill's model gives 1.50 W/(m K) at 300 K for the conductivity that its lattice would have as a glass, which is roughly the least that it could have.", "Slack's formula gives 44 W/(m K) at 300 K, for 2 atoms in the primitive cell and a Grüneisen parameter of 1.64, which is only guessed from Poisson's ratio, 0.28. No scattering of phonons was calculated."]}, "run_times": {"this_calculation": ["The learned potential PET-OMat, finite-difference Hessian to precondition DFT's relaxation, 5 runs (4 atoms): 1 s each on 4 vCPUs (AMD EPYC), summing to 5 s.", "VASP, rev-vdW-DF2 relaxation in a fixed cell for the elastic constants, 5 runs (4 atoms, 1,600 k-points, spin-polarised, 1 step): 69 s to 2.4 min each on 16 vCPUs, summing to 9.4 min.", "Together these used 2.5 vCPU-hours."]}}